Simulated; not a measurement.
{"compound": "Os(C18H30)(cod)", "formula": "C26H42Os", "g_per_mol": 544.9, "ligands_with_charges_guessed_from_their_bond_lengths": {"C18H30": "CCc1c(CC)c(CC)c(CC)c(CC)c1CC, bound by 6 C in the start", "cod": "C1CC=CCCC=C1, bound by 4 C in the start"}, "crystal": "This packing is hypothetical. The start is the measured structure of Ru(C18H30)(cod) (at 293 K, Baldwin et al., 2002, doi:10.1039/b204875m; COD 7011840), with its Ru replaced by Os. A real crystal of the compound, if there is one, may pack or join in another way, which would probably make it less volatile. As it's used here, it's in P-1 and is made of molecules, with 2 C26H42Os in a primitive cell.", "method": "Plane-wave PAW DFT in VASP 6.6.1, at 520 eV, without spin–orbit coupling. rev-vdW-DF2 relaxed the crystal, with its cell and in its starting symmetry unless a mode at Γ proved clearly unstable, and the free molecule. r²SCAN-D4, r²SCAN+rVV10 and, in all but the dearest crystals, PBE0-D4 are single points on those structures. The compound is taken to stay this crystal and to evaporate whole: melting, other crystal forms, the loss of a ligand and decomposition weren't calculated, so a value doesn't show that it can be sublimed. Each molecule is in a cube that keeps it over 9 Å from its images, with a dipole correction. The crystal's k-mesh is 2×2×2 for its energies, in a primitive cell of 9.3×10.7×13.0 Å, and repeats over at least 10.5 Å for its relaxation. PBE0's exact exchange is cut off at 7 Å in both phases. No larger or smaller molecule was tried in the vapour. Its vibrations weren't calculated, so it has no vapour pressure, and the crystal's stability is untested.", "known_errors": ["In a check against measurements, rev-vdW-DF2 met our marks for enthalpies and temperatures, but missed our mark for changes between like compounds. They're mostly halides, carbonyls, cyclopentadienyls and β-diketonates, with no amide or alkoxide. Some vibrations, single points and gases' shapes were redone after its first scores.", "On 69 measured crystals the enthalpy's mean error was 13% in rev-vdW-DF2, 13% in r²SCAN-D4, 19% in r²SCAN+rVV10 and 11% in PBE0-D4, with biases of +8%, +3%, +17% and +3%. Part of that is the measurements', as two of one compound differ by 13% on average, in the 39 that have several. In rev-vdW-DF2 the change between 92 like pairs was off by 14 kJ/mol (81% of its mean size), with the right sign in 40 of the 53 changes of 10 kJ/mol or more.", "On 29, the kelvins at which a measured pressure is reached were off by 8%, 12%, 8% and 12%, in that order of methods, and the pressures by a mean 1.0, 1.6, 1.0 and 1.7 powers of ten. For the 16 metal-organics, hypothetical packings included, log10 of the calculated pressure over the measured one averaged +1.2, +1.9, +0.1 and +2.4, and 9 M(acac)3's entropies of sublimation were 12 to 20% too high, which r²SCAN+rVV10's high enthalpies offset.", "Hypothetical packings were off by 24% in 25 enthalpies and 15% in 6 temperatures, in rev-vdW-DF2. The worst temperature, ZrBr4's, was off by -44%.", "A second DFT program, our DFT code, repeated 44 early crystals' static energies on the same structures. It differed by a mean 1.5% in r²SCAN+rVV10, but was always lower in rev-vdW-DF2: by 4 to 7% for compounds with carbon, and by up to 18% for halides.", "In small crystals, 680 eV (six tested) or finer grids (five) moved the static energies by 0.6% at most. Another 3 Å on the least vacuum and the mesh's least repeat (eleven) moved them by up to 0.3%, or 2% in SbI3. A larger cell for the vibrations moved six crystals' entropies by up to 1.6%, and their lowest optical modes by up to 7%, but in 39 whose first cell had forces of over 0.04 eV/Å it moved the entropy by up to 6%, and in 17 of those a low mode by 10 to 58%. ", "For a random 30 early molecules of over 35 atoms, a longer search of the gas's shapes, from another seed, gained at most 0.6 kJ/mol (0.3% of the static energy). "], "spin": {"net_unpaired_electrons": "0", "about": "No other spin of the crystal's own molecule was calculated."}, "sublimation": [{"change": "Os(C18H30)(cod), crystal → Os(C18H30)(cod), gas", "static_energy_kJ_per_mol": {"rev-vdW-DF2": 151.5, "r²SCAN-D4": 131.4, "r²SCAN+rVV10": 156.7, "PBE0-D4": 122.7, "range": "34.0 kJ/mol, 24% of their mean size"}, "enthalpy_at_298_K_kJ_per_mol_guessed_as_2RT_less": {"rev-vdW-DF2": 146.5, "r²SCAN-D4": 126.4, "r²SCAN+rVV10": 151.8, "PBE0-D4": 117.8, "range": "34.0 kJ/mol, 25% of their mean size"}}], "parts_of_the_first_static_energy_kJ_per_mol": {"parting_the_rigid_molecules_in_rev-vdW-DF2": 158.0, "their_relaxing_in_the_gas_in_rev-vdW-DF2": -6.6, "the_D4_term_of_r²SCAN-D4": 94.6, "the_D4_term_of_PBE0-D4": 147.7}, "in_rev-vdW-DF2": {"mean_bonds_Å": {"relaxed_crystal": {"Os–C": 2.222}, "gas": {"Os–C": 2.22}}, "crystal": {"density_g_per_cm3": 1.668, "short_contacts_between_molecules_Å": {"H···H": 2.07, "C···H": 2.75, "C···C": 3.55}, "space_group": "P-1", "hall_symbol": "-P 1", "cell_Å_and_degrees": [9.332, 10.632, 13.04, 106.041, 96.273, 115.285], "fractional_sites": "Os 0.7343 0.9780 0.2402; C 0.0709 0.9554 0.1338; C 0.9263 0.6581 0.3257; C 0.5856 0.6153 0.8811; C 0.5658 0.6449 0.4389; C 0.2196 0.5940 0.9927; C 0.3691 0.9176 0.3397; C 0.0667 0.2754 0.3237; C 0.7677 0.2804 0.3947; C 0.9722 0.2859 0.2247; C 0.6495 0.2387 0.2841; C 0.9333 0.7980 0.1111; C 0.9328 0.8083 0.3376; C 0.6482 0.7720 0.9666; C 0.6441 0.7972 0.4252; C 0.3570 0.7548 0.0531; C 0.3592 0.7666 0.2813; C 0.9532 0.1548 0.3618; C 0.8101 0.1559 0.3950; C 0.8106 0.1411 0.1629; C 0.6576 0.1201 0.1910; C 0.7869 0.7934 0.1550; C 0.7835 0.7931 0.2655; C 0.6438 0.7755 0.0831; C 0.6468 0.7885 0.3075; C 0.5047 0.7659 0.1241; C 0.5074 0.7784 0.2375; H 0.1705 0.9513 0.0971; H 0.1231 0.0191 0.2232; H 0.0235 0.0180 0.0994; H 0.0403 0.6749 0.3760; H 0.9099 0.5933 0.2392; H 0.8240 0.5893 0.3538; H 0.5976 0.6214 0.7992; H 0.4556 0.5411 0.8726; H 0.6552 0.5612 0.9038; H 0.5621 0.6597 0.5255; H 0.4389 0.5728 0.3864; H 0.6354 0.5846 0.4170; H 0.1174 0.5920 0.9399; H 0.2639 0.5260 0.9398; H 0.1704 0.5394 0.0508; H 0.2703 0.9045 0.3816; H 0.3592 0.9715 0.2803; H 0.4879 0.9940 0.4014; H 0.1329 0.3846 0.3934; H 0.1625 0.2478 0.2995; H 0.8817 0.3858 0.4125; H 0.7117 0.3026 0.4633; H 0.9467 0.3806 0.2524; H 0.0494 0.3104 0.1669; H 0.6737 0.3383 0.2622; H 0.5223 0.1939 0.2924; H 0.9838 0.7381 0.1467; H 0.8915 0.7350 0.0214; H 0.9486 0.8680 0.4251; H 0.0430 0.8784 0.3166; H 0.7752 0.8435 0.9670; H 0.5770 0.8226 0.9397; H 0.7695 0.8655 0.4802; H 0.5770 0.8570 0.4557; H 0.3086 0.8195 0.1052; H 0.3928 0.8070 0.9917; H 0.2461 0.6973 0.2134; H 0.3446 0.7055 0.3386; H 0.0189 0.1138 0.4074; H 0.7798 0.1140 0.4622; H 0.8002 0.0914 0.0746; H 0.5461 0.0572 0.1215"}, "gas": {"Os(C18H30)(cod)": {"search": "The learned potential OrbMol-v2 relaxed 40 shaken starts, with any groups turned, and no other isomer tried. DFT relaxed the shape that it has in the crystal's start, and the potential's lowest. They ended within 0.3 kJ/mol. One ring was then turned halfway to its next atom and it was relaxed again, which gained under 0.3 kJ/mol, if anything.", "ligand_atoms_at_bonding_distance": "Os has 10 C", "dipole_D": 3.35, "structure_Å": "Os 0.302 -0.346 0.095; C -2.766 -2.448 -0.126; C -3.782 1.249 2.084; C -2.383 0.251 -3.734; C -0.805 3.404 2.728; C 0.006 3.080 -3.274; C 2.767 2.447 0.126; C 0.599 -3.014 1.659; C 3.120 -1.347 1.073; C 1.025 -3.405 0.234; C 3.193 -1.334 -0.463; C -3.072 -0.985 -0.466; C -2.523 0.364 2.085; C -1.369 -0.440 -2.810; C -0.082 2.103 2.353; C 0.631 1.804 -2.681; C 1.340 2.970 -0.080; C 0.639 -1.506 1.862; C 1.819 -0.715 1.576; C 0.779 -2.264 -0.756; C 1.808 -1.299 -1.090; C -1.893 -0.028 -0.344; C -1.634 0.649 0.892; C -1.091 0.301 -1.517; C -0.495 1.518 1.016; C -0.103 1.343 -1.440; C 0.261 1.899 -0.171; H -3.677 -3.063 -0.205; H -2.370 -2.540 0.896; H -2.004 -2.865 -0.800; H -4.398 1.048 2.974; H -4.404 1.070 1.194; H -3.520 2.316 2.083; H -2.645 -0.402 -4.581; H -1.984 1.188 -4.146; H -3.312 0.498 -3.196; H -0.362 3.849 3.633; H -0.740 4.148 1.918; H -1.871 3.232 2.930; H 0.535 3.380 -4.191; H -1.053 2.926 -3.525; H 0.050 3.922 -2.567; H 3.486 3.282 0.144; H 3.054 1.757 -0.681; H 2.856 1.888 1.068; H 1.218 -3.530 2.422; H -0.437 -3.351 1.833; H 3.213 -2.376 1.462; H 3.978 -0.794 1.492; H 2.088 -3.702 0.210; H 0.462 -4.296 -0.092; H 3.777 -2.197 -0.847; H 3.737 -0.432 -0.792; H -3.888 -0.636 0.183; H -3.480 -0.930 -1.487; H -1.973 0.526 3.022; H -2.818 -0.696 2.090; H -1.735 -1.447 -2.563; H -0.428 -0.607 -3.357; H -0.227 1.358 3.150; H 1.002 2.287 2.332; H 1.691 1.989 -2.446; H 0.628 1.015 -3.446; H 1.318 3.582 -0.994; H 1.091 3.668 0.734; H 0.031 -1.174 2.718; H 1.976 0.148 2.237; H 0.105 -2.535 -1.581; H 1.820 -0.948 -2.134"}}}, "run_times": ["r²SCAN single point on a molecule, to choose its spin, in VASP (69 atoms): 49 s on 32 vCPUs (Intel Xeon).", "rev-vdW-DF2 relaxation of a crystal and its cell in VASP (138 atoms): 1,154 s on 16 vCPUs (AMD EPYC).", "single points on a crystal, up to r²SCAN+rVV10, in VASP (138 atoms): 803 s on 16 vCPUs (AMD EPYC).", "single points on a crystal, up to PBE0, in VASP (138 atoms): 5,577 s on 32 vCPUs (Intel Xeon).", "rev-vdW-DF2 single point on a molecule in its crystal's shape, in VASP (69 atoms): 123 s on 32 vCPUs (AMD EPYC).", "a search of a molecule's shapes, with the learned potential OrbMol-v2 (69 atoms): 512 s on 8 vCPUs (AMD EPYC).", "rev-vdW-DF2 relaxation of a molecule in VASP, 3 runs (69 atoms): 753 to 1,703 s each on 32 vCPUs (AMD EPYC, Intel Xeon).", "single points on a molecule, up to r²SCAN+rVV10, in VASP (69 atoms): 350 s on 32 vCPUs (Intel Xeon).", "single points on a molecule, up to PBE0, in VASP (69 atoms): 236 s on 32 vCPUs (AMD EPYC)."]}